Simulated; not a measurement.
{"formula": "Cu2NiF8", "space_group": "P2_1/c", "property": "electric field gradients and quadrupole couplings", "method": {"name": "r²SCAN+U (U = 3 eV on Cu and 2.4 eV on Ni)", "program": "our DFT code", "known_error": "In our tests on 74 crystals, none a known magnet or with a U, 83 quadrupole couplings lay typically 10% from the measured ones, but small ones can be far off, and in four salts with nearly degenerate d orbitals Fe's Mössbauer splittings were mostly 1.6 to 3 times too large."}, "notes": ["The gradients are for atoms at rest. Vzz is the tensor's principal value of largest size. A coupling is the size of eQVzz/h, for the isotope's tabulated quadrupole moment Q (Stone, IAEA, INDC(NDS)-0833, 2021). A site's number counts its element's sites in the structure's order.", "The gradient at Ni is less sure than the known error says. In our repeats of gradients over 0.3 × 10²¹ V/m² that passed our other checks, our DFT code's and VASP's sizes differed by over a quarter at 17 of 48 sites of Ni and 12 of 44 of Ir, against 4% of all others.", "The gradients are those of the magnetic state, whose order, uneven filling of the orbitals or slight distortion can give a site a gradient or an asymmetry that the structure's symmetry forbids. Where it makes a site's atoms differ, the largest is given. An NQR line leaves out the hyperfine field of that order, which would split it.", "The remaining notes are on the crystal's structure and ground state.", "In our tests on five chlorides and bromides, the gap in r²SCAN with a U was up to 1.5 eV too narrow. We have tested no fluoride, whose gap may be several eV too narrow.", "r²SCAN+U can choose the wrong magnetic order, or give one to a crystal that really has none."], "caution": "The crystal's structure or ground state is in some doubt; see the notes after the results.", "values": {"sites": {"Cu": {"Vzz_1e21_V_per_m2": -25.5, "asymmetry": 0.05, "Vzz_axis": "at 90° to its shortest bond (to F)", "isotope": "63Cu", "quadrupole_coupling_size_MHz": 136, "highest_NQR_line_MHz": 67.9}, "Ni": {"Vzz_1e21_V_per_m2": -2.48, "asymmetry": 0.21, "isotope": "61Ni", "quadrupole_coupling_size_MHz": 9.7, "highest_NQR_line_MHz": 4.89}, "F1": {"Vzz_1e21_V_per_m2": 20.8, "asymmetry": 0.28}, "F2": {"Vzz_1e21_V_per_m2": 20.2, "asymmetry": 0.41}, "F3": {"Vzz_1e21_V_per_m2": 21.1, "asymmetry": 0.27}, "F4": {"Vzz_1e21_V_per_m2": 21.5, "asymmetry": 0.32}}}, "structure": {"cell": {"a": 5.25, "b": 4.897, "c": 10.535, "beta": 108.63}, "sites": [["Cu", "4e", 0.3711, 0.2423, 0.3146], ["Ni", "2a", 0, 0, 0], ["F", "4e", 0.0817, 0.2032, 0.1717], ["F", "4e", 0.1673, 0.2195, 0.4203], ["F", "4e", 0.3394, 0.7126, 0.5432], ["F", "4e", 0.4266, 0.7506, 0.2895]], "relaxed_in": "r²SCAN+U (U = 3 eV on Cu and 2.4 eV on Ni)", "starting_structure": "a guess, made by putting other elements into another crystal's structure, and relaxing or resizing it with learned potentials"}, "ground_state": {"method": "r²SCAN+U", "program": "our DFT code", "energy_above_hull_meV_per_atom": 92, "magnetic_order": "ferromagnetic", "kind_of_order_is_decided_in_this_method": false}, "notes_on_the_results": {"notes": ["Among the atoms of Cu, Vzz lies along 2 different directions.", "By Löwdin's projections, Cu's d orbitals hold 8.98 electrons, and dxy + dx²−y² − (dxz + dyz)/2 − dz² is −0.90, with z along the axis of Vzz. These counts move charge from anions to cations, so they compare only between sites with like neighbours, and to about 0.03 electron. A positive imbalance makes Vzz more positive, but uneven p orbitals, which aren't counted, often outweigh it.", "The remaining notes are on the crystal's structure and ground state.", "The magnetic order is undecided, since the lowest states are too close to rank with confidence.", "The gap depends on the order: in r²SCAN+U and on the same k-points, another state, with opposed spins and no net moment, has a gap that is 0.05 eV wider.", "The electrons with a U may settle in several states, and this is the lowest that a search found in this cell."]}, "run_times": {"this_property": ["Our DFT code, r²SCAN+U single point with electric field gradients (22 atoms, 144 k-points, spin-polarised): 71 s on 16 vCPUs (AMD EPYC).", "Our DFT code, r²SCAN+U single point (22 atoms, 144 k-points, spin-polarised): 62 s on 16 vCPUs (AMD EPYC).", "Together these used 35 vCPU-minutes."]}}